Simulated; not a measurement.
{"formula": "NiCl2", "space_group": "R-3m", "property": "the electronic and static permittivities, Born charges and optical vibrations at Γ", "method": {"name": "the dielectric response, starting from the crystal as relaxed in r²SCAN", "program": "our DFT code", "run_in": "r²SCAN, with HSE06's ε∞", "as_run": ["Our DFT code calculated the vibrations at Γ and the Born charges in r²SCAN, from the forces and the Berry phases with atoms moved, for the relaxed crystal, in its magnetic order. Perturbation theory here doesn't take that functional with spin, so the electronic permittivity is HSE06's, on the same structure. In our tests HSE06's electronic permittivity was 5% below the measured one in MnO, and 7 to 25% below PBEsol+U's in four oxides."], "by_quantity": ["birefringence: HSE06, on the structure from r²SCAN, of the electrons alone, at long wavelengths; in size", "electronic permittivity: HSE06, on the structure from r²SCAN", "refractive index: HSE06, on the structure from r²SCAN, of the electrons alone, at long wavelengths"], "in_general": "Perturbation theory gives the electronic permittivity and, except in most magnets, the Born charges. Where it can't take the ground state's functional, another stands in. Harmonic vibrations give the ions' part. Against measurements, r²SCAN's electronic permittivity was typically 5% off (HSE06's 2%), at worst 31% high or 66% low, and the top frequency 3%. Across 120 crystals, r²SCAN's static permittivity was typically 4% off below 20, and 21% above. Our DFT code gives the electrons' response and force constants. A repeat uses VASP. Our own scripts take slopes where runs give only forces or Berry phases, impose symmetry and sum rules, find the modes, and apply Gonze and Lee's formulas."}, "notes": ["Our DFT code calculated the vibrations at Γ and the Born charges in r²SCAN, from the forces and the Berry phases with atoms moved, for the relaxed crystal, in its magnetic order. Perturbation theory here doesn't take that functional with spin, so the electronic permittivity is HSE06's, on the same structure. In our tests HSE06's electronic permittivity was 5% below the measured one in MnO, and 7 to 25% below PBEsol+U's in four oxides."], "values": {"electronic_permittivity": "3.42 (in HSE06, on the structure from r²SCAN)", "static_permittivity": 5.1, "refractive_index": "1.849 (in HSE06, on the structure from r²SCAN)", "birefringence": "0.262 (in HSE06, on the structure from r²SCAN)", "lowest_optical_vibration_at_Γ_in_cm⁻¹": "171 (in r²SCAN)", "highest_vibration_at_Γ_without_the_longitudinal_shift_in_cm⁻¹": "276 (in r²SCAN)", "highest_vibration_at_Γ_with_the_longitudinal_shift_in_cm⁻¹": 289}, "structure": {"cell": {"a": 3.469, "c": 17.983}, "sites": [["Ni", "3a", 0, 0, 0], ["Cl", "6c", 0, 0, 0.2601]], "relaxed_in": "r²SCAN", "starting_structure": "a measured one from the Crystallography Open Database"}, "notes_on_the_results": {"notes": ["Electronic permittivity ε∞, with the ions held: 3.73 in the plane of a and b and 2.79 along c, with a mean of 3.42. Well below the gap and above the vibrations, the mean gives a refractive index of 1.849, and the birefringence is 0.262, with the lower index for a field along c.", "Born charges in e, as means over directions: Ni +1.75 (principal values +0.92, +2.16 and +2.16), Cl −0.87 (principal values −1.08, −1.08 and −0.46).", "Static permittivity, with the ions free and the cell held: 6.07 in the plane of a and b and 3.07 along c, with a mean of 5.07. Of the 1.65 that the ions add to the mean, 1.56 comes from the vibration at 222 cm⁻¹ (kinetic energy 55% Ni and 45% Cl). The polar vibrations' mean frequency, weighted by what each adds and taken over inverse squares, is 224 cm⁻¹.", "Optical vibrations at Γ, without the longitudinal shift, in cm⁻¹: 171 (×2), 222* (×2), 263, 276*. Those marked * are infrared-active. The lowest one's kinetic energy is 100% Cl, and the highest one's 55% Ni and 45% Cl. With the field that a long polar wave brings, the highest frequency in any direction is 289 cm⁻¹.", "For comparison, the crystal was relaxed again and calculated wholly in PBEsol, with a U of 6.2 eV on Ni. Its volume there is 3.6% larger. That gives a mean electronic permittivity of 3.55 and a static one of 5.12, with the lowest vibration at 167 cm⁻¹."]}, "run_times": {"this_calculation": ["Our DFT code, r²SCAN finite-difference Γ-point phonons with their ground state (6 atoms, 128 k-points, spin-polarised): 32 s on 16 vCPUs (AMD EPYC).", "Our DFT code, r²SCAN single point with Berry-phase polarisation (6 atoms, 9×9×9 k-mesh, spin-polarised): 46 s on 4 vCPUs (AMD EPYC).", "Our DFT code, r²SCAN single point with Berry-phase polarisation, 3 runs (6 atoms, 9×9×9 k-mesh, spin-polarised): 33 to 63 s each on 16 vCPUs, summing to 2.2 min.", "Our DFT code, HSE06 single point (6 atoms, 49 k-points, spin-polarised): 38 s on 16 vCPUs (Intel Xeon).", "Our DFT code, HSE06 DFPT permittivity and Born charges with their ground state (6 atoms, 49 k-points, 64-point k-mesh for the field's response in a reduced basis, 4×4×4 k-mesh for the exact exchange in that response, spin-polarised): 29 min on 32 vCPUs (AMD EPYC).", "Our DFT code, PBEsol+U single point (6 atoms, 100 k-points, spin-polarised): 4 s on 4 vCPUs (AMD EPYC).", "Our DFT code, PBEsol+U relaxation, 2 runs (6 atoms, spin-polarised): 14 s (289 k-points, 2 steps) and 63 s (100 k-points, 10 steps) on 4 vCPUs (AMD EPYC).", "Our DFT code, PBEsol+U single point with band energies, 3 runs (6 atoms, 289 k-points, spin-polarised): from 12 s (bands at 60 k-points) to 19 s (bands at 57 k-points) on 4 vCPUs (AMD EPYC), summing to 48 s.", "Our DFT code, PBEsol+U DFPT Γ-point phonons, permittivity and Born charges with their ground state (6 atoms, 128 k-points, 128-point k-mesh for the field's response in a reduced basis, spin-polarised): 78 s on 16 vCPUs (AMD EPYC).", "Together these used 17 vCPU-hours."]}}